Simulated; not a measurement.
{"material": "amorphous Sn₄₆Zn₂₂In₁₆W₁₆ oxide", "family": "amorphous oxide semiconductors", "design": {"base": "Sn", "second": "W", "second_percent": 16, "third": "Zn", "third_percent": 22, "fourth": "In", "fourth_percent": 16}, "nominal_atomic_percent": {"In": 5.59, "O": 65.03, "Sn": 16.08, "W": 5.59, "Zn": 7.69}, "method": "The learned potential PET-MAD-S 1.6 cooled 6 melts of about 101 atoms (starting temperature 3000 to 3700 K) at 67 to 81 K/ps, with its pressure corrected to DFT's, to 45% of their starting temperature, and then to 300 K in a few ps. r²SCAN+rVV10 then relaxed each glass's atoms and volume at 0 K. Springs kept the hot anions from pairing. So fast a quench leaves more disorder than a real glass has, and the composition may really crystallise or unmix. VASP then calculated the cells in r²SCAN+rVV10 at one k-point, without spin. A cell counts as relaxed if no force is over 0.15 eV/Å. A learned potential proposes how the ions follow a strain or a field, and directions in which it slides are pinned. That can leave one cell's modulus a fifth too high. The moduli are Voigt's averages, an upper bound. Neighbours are counted within 1.32 times the cation's usual distance to its three nearest anions, and their means are over the cations. The mean bond length averages each kind of bond's median. The formation energy is from the elements' crystals and molecules, whose runs had their own cutoff and k-meshes, with no correction. The electrons' responses are plain r²SCAN's. ε∞ is from our DFT code, by perturbation theory on a 3×3×3 mesh, with the cells as VASP had relaxed them. The ions' part of κ is VASP's, with Born charges from a finite field at one k-point. The spectrum is VASP's, of independent electrons on a 3×3×3 mesh, with the empty bands raised by HSE06's shift. Tauc's line is fitted where α is 30,000 to 200,000 per cm, and no gap is given where it ends well below the cells' lowest transitions. The index is at 633 nm, from our DFT code's ε∞, with that spectrum's dispersion.", "check_against_measurements": {"summary": "Against measurements on dense films and bulk glasses of oxides and oxynitrides, this method's mean error, and its root-mean-square error in a change, were: density 1% low and 5% (45 cases); Young's modulus 18% low and 21% (29 cases); index 1% high and 3% (34 cases); dielectric constant κ 3% low and 37% (76 cases); Tauc gap 13% low and 23% (31 cases, and 1 with no value). Over amorphous materials of all sorts, they were 1% high and 2% for 50 bond lengths, and 1% high and 13% for 53 coordination numbers. No formation energy or thermal conductivity was compared. Those cases had ε∞ from VASP's finite field at one k-point, so the index and κ with our DFT code's ε∞ haven't been compared with measurements.", "properties": {"density": {"bar": "met", "least_change_taken_as_resolved": "12%"}, "Young's modulus": {"bar": "missed, with an error in a change of 21% (23% among films), against a bar of 11% and 64% for predicting no change", "least_change_taken_as_resolved": "26%"}, "refractive index": {"bar": "missed, with an error in a change of 4.1% among films, against a bar of 3.5% and 19% for predicting no change", "least_change_taken_as_resolved": "7%"}, "dielectric constant κ": {"bar": "missed, with an error in a change of 37% (45% among films), against a bar of 15% and 90% for predicting no change", "least_change_taken_as_resolved": "57%"}, "mean bond length": {"bar": "missed, with an error in a change of 2.7% among films, against a bar of 2% and 22% for predicting no change", "least_change_taken_as_resolved": "4%"}, "mean coordination number": {"bar": "missed, with an error in a change of 13% (15% among films), against a bar of 10% and 69% for predicting no change", "least_change_taken_as_resolved": "17%"}}}, "density_g_per_cm3": {"mean": 6.533, "standard_error": 0.052, "cells": 6}, "youngs_modulus_gpa": {"mean": 97.905, "standard_error": 4.591, "cells": 6}, "refractive_index": {"mean": 2.096, "standard_error": 0.016, "cells": 4}, "static_dielectric_constant": {"mean": 15.7, "standard_error": 1.191, "cells": 4}, "tauc_gap_ev": {"mean": 3.179, "standard_error": 0.06, "cells": 4}, "mean_coordination": {"mean": 5.384, "standard_error": 0.027, "cells": 6}, "mean_bond_length_angstrom": {"mean": 2.033, "standard_error": 0.004, "cells": 6}, "formation_energy_ev_per_atom": {"mean": -1.831, "standard_error": 0.006, "cells": 6}, "reuss_lower_bound_on_youngs_modulus_gpa": 86.823, "neighbours": {"In": {"O": {"number": 5.735, "median_distance_angstrom": 2.164}}, "O": {"In": {"number": 0.496, "median_distance_angstrom": 2.164}, "Sn": {"number": 1.402, "median_distance_angstrom": 2.056}, "W": {"number": 0.445, "median_distance_angstrom": 1.838}, "Zn": {"number": 0.547, "median_distance_angstrom": 2.012}}, "Sn": {"O": {"number": 5.68, "median_distance_angstrom": 2.056}}, "W": {"O": {"number": 5.147, "median_distance_angstrom": 1.838}}, "Zn": {"O": {"number": 4.674, "median_distance_angstrom": 2.012}}}, "spectrum": {"note": "Near and below the gap it includes the defect states that so fast a quench leaves.", "photon_energy_ev": [2.2, 2.7, 3.2, 3.7, 4.2, 4.7, 5.2, 5.7, 6.2], "epsilon_2": [0.0, 0.004, 0.041, 0.253, 0.713, 1.299, 2.025, 2.756, 3.279]}, "notes_on_the_results": {"remarks": ["HSE06's highest filled and lowest empty levels at Γ, which may be a defect's, lie 2.95, 2.72, 3.15, 2.93 eV apart in the cells. It puts the six levels on each side of the gap 1.15 eV further apart, on average, than r²SCAN does.", "Tauc's line is fitted to the cells' mean r²SCAN spectrum of independent electrons, raised by that much, where α is 30,000 to 200,000 cm⁻¹. α first reaches 10,000 cm⁻¹ at 3.45 eV and 100,000 cm⁻¹ at 4.55 eV.", "The cells' own indices are 2.081, 2.136, 2.105, 2.061, and those cells' mean density is 6.549 g/cm³."]}, "run_times": ["r²SCAN response to a field in our DFT code, 4 runs (98 to 103 atoms): 32 to 38 s each on one H100."]}